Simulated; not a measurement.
{"formula": "K4Cu3CdF12", "space_group": "Im-3m", "property": "orbital make-up of the electronic states", "method": {"name": "r²SCAN+U (U = 3 eV on Cu), with Löwdin's projections of the states", "program": "our DFT code", "known_error": "In our tests on eleven compounds of Cr to Ni, VASP's U, which acts on other orbitals than our DFT code's, gave the d states 1 to 9 points more of the valence edge, in one made the lowest empty state another band's, and moved the d states' centre up by up to 0.4 eV and the anion's p down by up to 0.6 in the five where those were compared, while another choice of orbitals often changes a share by 10 to 60% of itself."}, "notes": ["Our DFT code projects the states on free atoms' orbitals, made orthogonal by Löwdin's method, and our own script averages over energy, so counts and shares are approximate.", "A shell's centre is the mean energy of the middle 80% of its filled states, over all its element's atoms, and its marks are the means around their 10% and 90% points. Its count includes its share of the bonds, so a formally empty shell has one too.", "What a shell has below the lowest energy that is counted, as in the 2s bands of N, O and F, is left out, so its count can be short.", "In our tests against measurement (in arXiv:1505.05245 and arXiv:2007.11150), r²SCAN put the d states of Zn and Cd 1.6 to 3.2 eV too high.", "Energies are from the valence-band top, and states are counted down to −12 eV, or −17 for K 3p and Cd 4d. A shell may have gaps between its marks, so its centre is a mean and needn't be a level. Weight in a distant band can pull a mark far out, and the centre too.", "The U lowers the filled states of the shell that it acts on and raises the empty ones, so these figures depend on its size.", "The shares of the highest filled and the lowest empty state are means over any states that are degenerate with them. Those within 0.3 eV can differ, since a flatter band nearby can outweigh that state.", "The rest of the states lies in shells that aren't named, such as most elements' outer s, or in no orbital, as between the atoms. Most metals' empty p shells aren't projected on, so their neighbours' counts and shares take in part of that weight.", "The remaining notes are on the crystal's structure and ground state.", "In our tests on five chlorides and bromides, the gap in r²SCAN with a U was up to 1.5 eV too narrow. We have tested no fluoride, whose gap may be several eV too narrow.", "r²SCAN+U can choose the wrong magnetic order, or give one to a crystal that really has none."], "caution": "The crystal's structure or ground state is in some doubt; see the notes after the results.", "values": {"filled_shells": {"K 3p": {"electrons_per_atom": 6.0, "centre_eV": -12.17, "lower_mark_eV": -12.3, "upper_mark_eV": -12.1}, "Cu 3d": {"electrons_per_atom": 9.1, "centre_eV": -3.96, "lower_mark_eV": -5.9, "upper_mark_eV": -1.7}, "Cd 4d": {"electrons_per_atom": 9.9, "centre_eV": -7.49, "lower_mark_eV": -8.4, "upper_mark_eV": -4.5}, "F 2p": {"electrons_per_atom": 5.8, "centre_eV": -3.87, "lower_mark_eV": -6.0, "upper_mark_eV": -2.4}}, "shares_within_0.3_eV_of_the_valence_band_top_percent": {"Cu 3d": 51, "F 2p": 47, "the rest": 2}, "shares_within_0.3_eV_of_the_conduction_band_bottom_percent": {"Cu 3d": 82, "F 2p": 12, "the rest": 5}, "shares_of_the_highest_filled_state_percent": {"F 2p": 50, "Cu 3d": 49, "the rest": 1}, "shares_of_the_lowest_empty_state_percent": {"Cu 3d": 83, "F 2p": 8, "the rest": 8}}, "structure": {"cell": {"a": 8.225}, "sites": [["K", "8c", 0.25, 0.25, 0.25], ["Cu", "6b", 0, 0.5, 0.5], ["Cd", "2a", 0, 0, 0], ["F", "12d", 0.25, 0, 0.5], ["F", "12e", 0.2663, 0, 0]], "relaxed_in": "r²SCAN+U (U = 3 eV on Cu)", "starting_structure": "a calculated one from the Alexandria database"}, "ground_state": {"method": "r²SCAN+U", "program": "our DFT code", "energy_above_hull_meV_per_atom": 30, "magnetic_order": "antiferromagnetic", "kind_of_order_is_decided_in_this_method": false}, "notes_on_the_results": {"notes": ["The highest energy at which K 3p holds most of the states is −12.00 eV, and the next band begins 3.35 eV above that.", "The remaining notes are on the crystal's structure and ground state.", "The magnetic order is undecided, since the lowest states are too close to rank with confidence.", "The electrons with a U may settle in several states, and this is the lowest that a search found in this cell."]}, "run_times": {"this_property": ["Our DFT code, r²SCAN+U single point with density of states (40 atoms, 3×3×3 k-mesh, 7×7×7 k-mesh for the density of states, spin-polarised): 98 s on 16 vCPUs (Intel Xeon)."]}}